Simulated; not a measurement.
{"formula": "K3La3PaS8", "space_group": "R-3m", "property": "Bader charges", "method": {"name": "r²SCAN+rVV10, with Bader's analysis of the density", "program": "our DFT code", "known_error": "In our tests on over 100 crystals, our DFT code's and VASP's mean charges of an element differed by 0.01 e in the median, and by about 0.3 e at most, in perchlorates, where our DFT code's match a calculation with all the electrons."}, "notes": ["Sites are numbered by element in the order of the structure's list, and are given only where an element's atoms differ by 0.05 e or more.", "A Bader charge is not an oxidation state: in a salt it's usually smaller, and in an alloy it also counts how the atoms share the space.", "Our own script averages the atoms' charges, and gives any maximum of the density on a bond between two like atoms of a non-metal or metalloid to those atoms.", "The values leave out spin–orbit coupling.", "The remaining notes are on the crystal's structure and ground state.", "Few compounds of Pa have been made, so a missing competing phase is likelier than usual.", "A partly filled 5f shell has several states in r²SCAN, and a calculation can end in one that is up to 0.1 eV per atom above the lowest, with another gap and another ranking of the magnetic orders.", "r²SCAN puts the filled 5f levels of protactinium too high and the empty ones too low, so the real gap may be much wider than r²SCAN's.", "With spin–orbit coupling a gap in r²SCAN+rVV10 is usually too narrow, so it needn't be nearer the real one than the gap without.", "r²SCAN+rVV10 can choose the wrong magnetic order, or give one to a crystal that really has none."], "caution": "The crystal's structure or ground state is in some doubt; see the notes after the results.", "values": {"mean_charges_e": {"K": 0.82, "La": 1.93, "Pa": 2.23, "S": -1.31}, "charges_of_unlike_sites_e": {"S1": -1.36, "S2": -1.29}, "mean_basin_volumes_Å3": {"K": 21.9, "La": 21.6, "Pa": 20.4, "S": 36.0}}, "structure": {"cell": {"a": 8.465, "c": 21.909}, "sites": [["K", "9d", 0.5, 0, 0.5], ["La", "9e", 0.5, 0, 0], ["Pa", "3a", 0, 0, 0], ["S", "6c", 0, 0, 0.263], ["S", "18h", 0.1584, 0.8416, 0.0673]], "relaxed_in": "r²SCAN+rVV10", "starting_structure": "a calculated one from the Alexandria database"}, "ground_state": {"method": "r²SCAN+rVV10", "program": "our DFT code", "energy_above_hull_meV_per_atom": 36, "magnetic_order": "ferromagnetic", "kind_of_order_is_decided_in_this_method": false}, "notes_on_the_results": {"notes": ["The basins leave out 3% of the cell, where the density is under 0.001 electrons per bohr³.", "The remaining notes are on the crystal's structure and ground state.", "The ground state's moments on protactinium are the spins alone, without the orbital moments that spin–orbit coupling brings. The real moments on protactinium, and their order, may be quite different, or they may vanish.", "The magnetic order is undecided, since the lowest states are too close to rank with confidence. The spins lie 8.5 Å or more apart and hardly couple, so they would be paramagnetic at all but the lowest temperatures.", "The gap depends on the order: in r²SCAN+rVV10 and on the same k-points, another state, with opposed spins and no net moment, has a gap that is 0.06 eV wider."]}, "run_times": {"this_property": ["Our DFT code, r²SCAN+rVV10 single point with Bader charges (15 atoms, 128 k-points, spin-polarised): 39 s on 16 vCPUs (Intel Xeon)."]}}